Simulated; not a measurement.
{"formula": "CeBr2Cl6", "space_group": "C2/c", "property": "band gap under pressure", "method": {"name": "r²SCAN+rVV10, from cells of slightly less and more volume with the shape and atoms relaxed, at 0 K", "program": "dft", "known_error": "In our tests of r²SCAN on nine mostly stiff crystals without moments, the gap's dE/d ln V was on average 1.0 eV from the measured one and its dE/dP 7 meV per GPa, though a soft crystal's error per GPa can be many times that."}, "notes": ["Its molecules, chains or layers are only weakly bound to one another, so the modulus, and any slope per GPa, is rough."], "caution": "Some of these results are doubtful; see the notes after them.", "structure": {"cell": {"a": 13.172, "b": 12.126, "c": 7.154, "beta": 96.27}, "sites": [["Ce", "4e", 0, 0.0941, 0.25], ["Br", "8f", 0.1346, 0.5003, 0.6549], ["Cl", "8f", 0.1037, 0.0743, 0.9444], ["Cl", "8f", 0.1253, 0.2285, 0.4032], ["Cl", "8f", 0.1337, 0.3689, 0.9054]], "relaxed_in": "r²SCAN+rVV10", "starting_structure": "a calculated one from the Alexandria database"}, "values": {"gap_slope_with_pressure_meV_per_GPa": 69.2, "gap_slope_with_log_volume_eV": -0.65, "least_direct_gap_slope_with_log_volume_eV": -0.67, "hydrostatic_bulk_modulus_GPa": 9.5}, "ground_state": {"method": "r²SCAN+rVV10", "program": "dft", "energy_above_hull_meV_per_atom": 65, "band_gap_eV": 0.54, "magnetic_order": "none"}, "notes_on_the_results": {"notes": ["With 2% less and more volume (steps of 0.02 in ln V), and the shape and atoms relaxed, the pressure changes by +0.20 and −0.17 GPa, which is a bulk modulus of 9.5 GPa. Each 1% of volume changes a by 0.44%, b by 0.32% and c by 0.28%, and the angles too.", "The r²SCAN+rVV10 gap changes by +13 meV when squeezed and by −13 meV when stretched, so dE/d ln V is −0.65 eV and dE/dP is 69.2 meV per GPa.", "The gap stays direct, so the least direct gap has nearly the same slope.", "Its elastic constants didn't settle whether the structure is mechanically stable, and these results are for it with its symmetry kept.", "A slope of under 1 eV in the volume is within the method's error, so even its sign is unsure.", "The remaining notes are on the crystal's structure and ground state.", "At its size, the gap in r²SCAN+rVV10 is typically 20 to 40% too narrow, by our tests, and can be under half the real one."]}, "run_times": {"this_property": ["r²SCAN+rVV10 relaxation in a fixed cell, 9 runs (18 atoms, 75 k-points): from 8 s (1 step) to 89 s (9 steps) on 16 vCPUs, summing to 6.4 min.", "r²SCAN+rVV10 single point with band energies, 3 runs (18 atoms, 48 k-points, bands at 41 k-points): 14 to 24 s each on 16 vCPUs (Intel Xeon), summing to 57 s.", "Together these used 2.0 vCPU-hours."]}}